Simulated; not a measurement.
{"material": "amorphous SiO₂/largely crystalline HfO₂ with an oxide layer of 50% Al and 50% Ca, at 3.6×10¹⁴ cations/cm²", "family": "thinner and thicker dipole layers between amorphous silica and largely crystalline hafnia", "design": {"dopant": "Al", "codopant": "Ca", "share": 50, "cations": 4}, "added_cations_1e14_per_cm2": {"Al": 1.81, "Ca": 1.81}, "method": "Learned potentials made this structure. NEP89 quenched the two films, and PET-MAD relaxed them, and then, with every mass set to 25 u, melted the middle of the stack at 5000 K, held it at 3200 K for 4.5 ps, cooled it to 1400 K in 9 ps and then to 100 K, and relaxed it. r²SCAN at 500 eV (PAW, Γ point, dipole correction) then relaxed it for up to 12 steps, towards 0.12 eV/Å. Atoms tagged 0 stayed where the potentials put them, and those tagged 2 moved as one body. The undoped stacks' and crystalline oxides' values were calculated beforehand in the DFT code, with the same PAW files. A threshold shift is the vacuum step of a blank, which is the same stack with a layer of HfO₂, less this stack's. The blank's layer has as many cations as this one. What HSE06 adds to the blank is taken from a blank with eight. No cell was tested for whether bonds still join the silica to the hafnia.", "check_against_measurements": "At this dose the method failed its check. With La, Al and Y, mean shifts from the blank were 0.165 V off, where predicting no shift gives 0.166, though the three came out in the measured order. From the stack with no layer, which wasn't the check's zero, they were 0.05 V off. The measured values were interpolated or scaled from other doses, and the other elements and quantities are unchecked at this one. Measured with Al alone, in other stacks: +40 mV for each 10¹⁴/cm² (Suarez-Segovia et al., IEEE Electron Device Letters), and +0.12 V for 0.56 nm of its oxide (Zheng et al., IEEE Transactions on Electron Devices, 2022). No measured shift was compared for Ca.", "limits": "There is no silicon channel, gate metal or fixed charge, and the layer was put at the interface by hand. The potentials have no explicit long-range electrostatics. PET-MAD's energies favour large dipoles more than r²SCAN's do, so it probably exaggerates differences between layers. The slab's free faces can set its gap. The melt's height is fixed by an assumed volume for each oxide, which the added thickness mostly repeats.", "note": "This is one small glass. Its step scatters from glass to glass by 0.6 to 1.2 V, depending on the layer, so only the mean of many is a prediction. A state's shares are as the DFT code divides it among the atoms, and another division would give other shares.", "zero_of_the_shifts": "The blank only adds HfO₂ to HfO₂, which should shift nothing, yet its vacuum step lies 0.21 ± 0.05 V from that of the stack with no layer, for an unknown cause. So the zero of these shifts is unsure by about that much, and those from the blank were mostly more negative than the measured ones.", "threshold_shift_of_all_cells_V": {"mean": -0.305, "standard_error": 0.076, "cells": 128, "mean_from_the_stack_with_no_layer": -0.091}, "r2SCAN": {"vacuum_step_hafnia_less_silica_eV": -0.768, "slab_gap_eV": 4.032, "highest_filled_state_shares": {"O": 0.94, "Si": 0.04, "Hf": 0.0, "Al": 0.0, "Ca": 0.02}, "lowest_empty_state_shares": {"O": 0.44, "Si": 0.0, "Hf": 0.56, "Al": 0.0, "Ca": 0.0}, "threshold_shift_V": -1.603, "largest_force_left_eV_per_angstrom": 0.111, "dopants": {"Al": {"effective_coordination_number": 3.92, "oxygen_bond_angstrom": 1.753, "share_of_its_oxygens_on_Si": 0.62, "share_of_its_oxygens_on_Hf": 0.5}, "Ca": {"effective_coordination_number": 3.9, "oxygen_bond_angstrom": 2.34, "share_of_its_oxygens_on_Si": 0.6, "share_of_its_oxygens_on_Hf": 0.5}}, "Si_O_Si_bridges": 40, "oxygens_on_one_Si": 16, "O_O_bonds": 0}, "structure_from_the_learned_potentials": {"cell_angstrom": [10.5, 10.5, 28.0], "elements": "O O Si O Si Si Si O O O O Si O O O O O O O Si O Si O Si O Si Si O O Si O Si O O O O O Si O O Si O Si Si O O Si O O O O Si Si O O O Si O Si O O O O O O O O Si O Si Si O O O O O Hf O O Hf Hf Hf O O Hf O O O O O Hf O O Hf Hf Hf Hf O O O O O Hf O Hf O O O Hf O O O O O O O Hf Hf Hf Hf Hf O Hf Hf O O O O O O Hf O O Hf O O O Hf O O Hf O O O O Al O O O Al Ca Ca O", "tags": "101011100100100101101010100100100100001110111010000001001110011101100010112121111111211222211212121111211221211222221111112121111111211112211111111111111", "positions_angstrom": [[3.47, 1.073, 9.983], [4.858, 1.587, 7.715], [4.931, 6.78, 9.625], [4.294, 5.002, 6.793], [0.792, 3.289, 11.474], [3.409, 1.797, 11.487], [3.693, 4.986, 14.48], [9.667, 4.363, 6.198], [8.791, 8.791, 8.341], [1.761, 1.938, 11.595], [9.619, 6.216, 7.861], [8.195, 3.984, 6.819], [4.001, 5.743, 10.407], [8.882, 0.385, 5.247], [7.023, 5.058, 6.462], [10.363, 3.057, 10.109], [2.601, 3.229, 5.982], [4.163, 1.058, 12.659], [9.406, 0.182, 9.896], [2.325, 1.642, 6.083], [2.093, 5.007, 14.372], [7.65, 1.052, 6.092], [10.228, 8.67, 12.462], [9.894, 7.629, 8.598], [6.83, 8.141, 13.178], [5.708, 5.776, 7.05], [1.197, 8.036, 6.322], [10.144, 6.13, 12.503], [0.794, 8.129, 7.919], [0.125, 5.529, 6.767], [5.666, 7.775, 10.66], [8.999, 10.402, 8.347], [2.305, 1.253, 7.686], [10.162, 4.643, 15.498], [0.942, 1.291, 5.34], [7.701, 0.554, 7.644], [5.988, 5.991, 8.638], [3.509, 1.893, 8.592], [4.156, 9.718, 15.15], [8.353, 4.563, 10.905], [3.509, 4.704, 11.514], [0.524, 9.231, 5.469], [6.891, 8.369, 11.564], [1.235, 9.14, 13.026], [1.891, 4.512, 11.377], [8.339, 3.732, 8.415], [0.247, 3.377, 16.329], [3.242, 3.494, 8.602], [4.696, 9.592, 7.159], [5.389, 7.23, 6.389], [7.774, 2.646, 6.04], [4.857, 0.524, 6.457], [4.173, 8.086, 7.066], [10.289, 3.501, 12.688], [3.883, 7.493, 8.56], [3.593, 0.827, 5.474], [8.708, 3.347, 9.953], [4.165, 6.335, 15.362], [9.753, 7.41, 11.578], [1.544, 5.079, 7.427], [6.196, 0.616, 5.559], [7.105, 9.924, 11.064], [4.118, 3.221, 11.239], [10.451, 7.471, 10.11], [0.556, 6.672, 5.701], [7.819, 2.025, 10.366], [4.356, 3.651, 15.161], [10.387, 0.167, 5.826], [2.803, 8.039, 6.206], [2.924, 4.26, 7.197], [8.242, 0.625, 11.114], [10.269, 0.291, 7.437], [4.756, 2.902, 19.396], [8.137, 1.157, 19.917], [5.758, 4.714, 20.93], [0.764, 10.43, 13.87], [1.483, 6.46, 21.907], [4.658, 6.502, 19.417], [4.15, 5.18, 12.923], [0.913, 6.893, 18.306], [7.473, 6.778, 14.595], [2.922, 8.279, 15.965], [2.136, 9.414, 11.76], [8.171, 8.244, 19.896], [9.168, 1.212, 21.684], [1.432, 6.804, 16.394], [2.826, 1.647, 15.295], [5.756, 1.214, 20.937], [7.954, 2.961, 22.031], [2.812, 8.212, 21.868], [6.646, 6.466, 20.311], [1.779, 7.979, 14.098], [6.978, 9.877, 18.293], [1.483, 9.958, 21.91], [3.746, 8.262, 20.007], [6.646, 2.963, 20.312], [3.563, 2.759, 16.982], [7.952, 6.456, 22.027], [6.87, 5.401, 16.216], [2.527, 8.277, 18.193], [8.85, 0.764, 12.532], [9.312, 7.352, 14.884], [9.17, 4.712, 21.672], [0.046, 1.09, 18.712], [4.678, 1.11, 14.586], [2.808, 1.21, 21.858], [10.231, 2.954, 20.968], [5.074, 1.329, 16.67], [6.646, 9.964, 20.315], [8.147, 4.806, 19.892], [2.12, 6.304, 19.925], [7.951, 9.958, 22.037], [10.23, 6.459, 20.971], [10.23, 9.958, 20.98], [5.755, 8.214, 20.938], [0.443, 4.707, 22.744], [3.753, 4.62, 20.014], [3.744, 1.248, 20.062], [0.522, 6.209, 14.589], [8.158, 4.813, 17.75], [5.209, 6.174, 17.198], [6.949, 6.551, 18.341], [9.168, 8.212, 21.68], [8.492, 8.416, 17.793], [2.81, 4.714, 21.856], [4.712, 8.138, 17.08], [2.859, 1.177, 18.188], [2.266, 9.956, 20.092], [10.483, 8.63, 18.439], [1.642, 9.884, 16.313], [5.856, 9.818, 16.53], [4.679, 9.96, 19.513], [0.443, 1.212, 22.753], [8.816, 1.413, 17.972], [9.497, 6.368, 17.832], [7.2, 8.268, 16.168], [1.704, 3.583, 16.956], [1.482, 2.959, 21.905], [0.442, 8.206, 22.752], [7.258, 2.995, 18.319], [1.367, 10.244, 18.274], [4.018, 4.68, 17.804], [9.59, 3.335, 17.528], [2.394, 3.025, 20.112], [8.206, 7.498, 11.151], [1.327, 0.792, 15.231], [0.047, 1.877, 15.732], [8.98, 10.232, 16.852], [6.534, 0.268, 14.874], [9.002, 4.675, 12.5], [8.753, 10.063, 14.344], [1.299, 10.364, 10.092], [7.812, 5.166, 13.619]]}, "structure_after_r2SCAN": {"cell_angstrom": [10.5, 10.5, 28.0], "elements": "O O Si O Si Si Si O O O O Si O O O O O O O Si O Si O Si O Si Si O O Si O Si O O O O O Si O O Si O Si Si O O Si O O O O Si Si O O O Si O Si O O O O O O O O Si O Si Si O O O O O Hf O O Hf Hf Hf O O Hf O O O O O Hf O O Hf Hf Hf Hf O O O O O Hf O Hf O O O Hf O O O O O O O Hf Hf Hf Hf Hf O Hf Hf O O O O O O Hf O O Hf O O O Hf O O Hf O O O O Al O O O Al Ca Ca O", "tags": "101011100100100101101010100100100100001110111010000001001110011101100010112121111111211222211212121111211221211222221111112121111111211112211111111111111", "positions_angstrom": [[3.405, 1.187, 10.039], [4.858, 1.587, 7.715], [4.901, 6.766, 9.61], [4.294, 5.002, 6.793], [0.593, 3.457, 11.476], [3.218, 1.939, 11.526], [3.341, 5.345, 14.429], [9.667, 4.363, 6.198], [8.791, 8.791, 8.341], [1.576, 2.113, 11.544], [9.619, 6.216, 7.861], [8.195, 3.984, 6.819], [3.918, 5.74, 10.32], [8.882, 0.385, 5.247], [7.023, 5.058, 6.462], [10.195, 3.128, 10.131], [2.601, 3.229, 5.982], [3.841, 1.263, 12.798], [9.276, 0.272, 9.903], [2.325, 1.642, 6.083], [1.745, 5.444, 14.42], [7.65, 1.052, 6.092], [10.066, 8.914, 12.363], [9.894, 7.629, 8.598], [6.543, 8.468, 13.13], [5.708, 5.776, 7.05], [1.197, 8.036, 6.322], [9.914, 6.357, 12.562], [0.794, 8.129, 7.919], [0.125, 5.529, 6.767], [5.536, 7.797, 10.658], [8.999, 10.402, 8.347], [2.305, 1.253, 7.686], [9.706, 5.04, 15.321], [0.942, 1.291, 5.34], [7.701, 0.554, 7.644], [5.988, 5.991, 8.638], [3.509, 1.893, 8.592], [3.516, 10.311, 15.278], [8.195, 4.669, 10.924], [3.296, 4.844, 11.474], [0.524, 9.231, 5.469], [6.701, 8.54, 11.511], [0.993, 9.511, 12.96], [1.682, 4.676, 11.306], [8.339, 3.732, 8.415], [-0.414, 3.762, 16.234], [3.242, 3.494, 8.602], [4.696, 9.592, 7.159], [5.389, 7.23, 6.389], [7.774, 2.646, 6.04], [4.857, 0.524, 6.457], [4.173, 8.086, 7.066], [10.08, 3.699, 12.68], [3.883, 7.493, 8.56], [3.593, 0.827, 5.474], [8.561, 3.44, 9.988], [3.936, 6.649, 15.232], [9.59, 7.607, 11.574], [1.544, 5.079, 7.427], [6.196, 0.616, 5.559], [6.876, 10.042, 10.869], [3.935, 3.362, 11.33], [10.329, 7.471, 10.136], [0.556, 6.672, 5.701], [7.643, 2.132, 10.344], [3.946, 3.955, 15.102], [10.387, 0.167, 5.826], [2.803, 8.039, 6.206], [2.924, 4.26, 7.197], [8.02, 0.715, 11.056], [10.269, 0.291, 7.437], [3.978, 3.439, 19.411], [7.353, 1.658, 19.948], [4.983, 5.248, 20.962], [0.568, 10.869, 13.69], [0.708, 6.995, 21.939], [3.905, 7.028, 19.451], [3.808, 5.445, 12.875], [0.252, 7.431, 18.294], [7.062, 7.072, 14.584], [2.266, 8.927, 16.028], [1.951, 9.684, 11.712], [7.416, 8.739, 19.938], [8.393, 1.746, 21.717], [0.915, 7.275, 16.44], [2.238, 2.181, 15.335], [4.981, 1.748, 20.97], [7.179, 3.496, 22.064], [2.038, 8.746, 21.901], [5.871, 7.001, 20.344], [1.425, 8.412, 14.146], [6.225, 10.3, 18.335], [0.708, 10.492, 21.943], [2.989, 8.796, 20.043], [5.872, 3.497, 20.345], [2.864, 3.218, 17.064], [7.177, 6.99, 22.06], [6.37, 5.846, 16.237], [1.814, 8.88, 18.227], [8.459, 0.82, 12.542], [8.864, 7.743, 14.861], [8.395, 5.247, 21.704], [-0.74, 1.644, 18.716], [4.176, 1.809, 14.691], [2.034, 1.744, 21.89], [9.457, 3.488, 21.001], [4.435, 1.787, 16.797], [5.872, 10.498, 20.348], [7.39, 5.333, 19.942], [1.371, 6.844, 19.949], [7.177, 10.492, 22.07], [9.456, 6.994, 21.004], [9.455, 10.492, 21.012], [4.981, 8.748, 20.971], [-0.332, 5.241, 22.777], [2.993, 5.169, 20.05], [2.974, 1.778, 20.115], [0.147, 6.631, 14.616], [7.504, 5.291, 17.823], [4.591, 6.644, 17.144], [6.255, 7.048, 18.367], [8.393, 8.746, 21.713], [7.762, 8.883, 17.846], [2.036, 5.248, 21.889], [4.039, 8.57, 17.074], [2.117, 1.689, 18.228], [1.473, 10.51, 20.121], [9.753, 9.141, 18.415], [0.914, 10.425, 16.313], [5.2, 10.284, 16.51], [3.911, 10.496, 19.56], [-0.332, 1.746, 22.786], [8.014, 1.903, 17.994], [8.867, 6.811, 17.856], [6.606, 8.71, 16.121], [0.976, 3.968, 17.016], [0.707, 3.493, 21.937], [-0.333, 8.741, 22.784], [6.531, 3.522, 18.39], [0.59, 10.799, 18.285], [3.345, 5.191, 17.751], [8.786, 3.756, 17.294], [1.623, 3.562, 20.149], [8.045, 7.697, 11.172], [0.782, 1.27, 15.113], [-0.546, 2.295, 15.566], [8.212, 10.729, 16.902], [5.943, 0.801, 14.939], [8.777, 4.899, 12.55], [8.003, 10.354, 14.441], [1.148, 10.689, 10.064], [7.509, 5.514, 13.554]]}, "run_times": ["melt and quench of 2 cells with the learned potential PET-MAD, 64 runs (153 atoms): 3,004 to 7,152 s each on 4 vCPUs (AMD EPYC).", "r²SCAN relaxation, 128 runs (153 atoms): 80 to 699 s each on 16 vCPUs (AMD EPYC, Intel Xeon).", "HSE06 single point, 4 runs (153 atoms): 375 to 753 s each on 16 vCPUs (AMD EPYC, Intel Xeon)."]}